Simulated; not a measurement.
{"formula": "SrTaO2N", "space_group": "Ama2", "property": "electric field gradients and quadrupole couplings", "method": {"name": "r²SCAN", "program": "dft", "known_error": "In our tests on 74 crystals, 83 quadrupole couplings of various elements lay typically 10% from the measured ones, and within 25% four times in five, though small ones can be far off."}, "notes": ["The gradients are for atoms at rest. Vzz is the tensor's principal value of largest size. A coupling is the size of eQVzz/h, for the isotope's tabulated quadrupole moment Q (Stone, IAEA, INDC(NDS)-0833, 2021). A site's number counts its element's sites in the structure's order.", "Spin–orbit coupling is left out, which can move the gradients at and beside Ta. In our tests it moved some heavy elements' by next to nothing, and Bi's in Bi₂Se₃ by over half.", "The remaining notes are on the crystal's structure and ground state.", "The gap in r²SCAN is typically 20 to 30% too narrow, by our tests.", "With spin–orbit coupling a gap in r²SCAN is usually too narrow, so it needn't be nearer the real one than the gap without."], "caution": "Some of these results are doubtful; see the notes after them.", "structure": {"cell": {"a": 8.034, "b": 8.161, "c": 7.97}, "sites": [["Sr", "4b", 0.25, 0.0016, 0], ["Sr", "4b", 0.25, 0.0029, 0.4896], ["Ta", "8c", 0.008, 0.2586, 0.247], ["O", "4a", 0, 0, 0.2614], ["O", "4b", 0.25, 0.2583, 0.7912], ["O", "8c", 0.0375, 0.2571, 0.5025], ["N", "4a", 0, 0, 0.747], ["N", "4b", 0.25, 0.2445, 0.2176]], "relaxed_in": "r²SCAN", "starting_structure": "a calculated one from the Materials Project"}, "values": {"sites": {"Sr1": {"Vzz_1e21_V_per_m2": -3.89, "asymmetry": 0.53, "isotope": "87Sr", "quadrupole_coupling_size_MHz": 28.7, "highest_NQR_line_MHz": 4.67}, "Sr2": {"Vzz_1e21_V_per_m2": 2.25, "asymmetry": 0.14, "isotope": "87Sr", "quadrupole_coupling_size_MHz": 16.6, "highest_NQR_line_MHz": 2.77}, "Ta": {"Vzz_1e21_V_per_m2": 14.3, "asymmetry": 0.38, "isotope": "181Ta", "quadrupole_coupling_size_MHz": 1093, "highest_NQR_line_MHz": 231}, "O1": {"Vzz_1e21_V_per_m2": -2.1, "asymmetry": 0.71, "isotope": "17O", "quadrupole_coupling_size_MHz": 1.3, "highest_NQR_line_MHz": 0.362}, "O2": {"Vzz_1e21_V_per_m2": 2.08, "asymmetry": 0.92, "isotope": "17O", "quadrupole_coupling_size_MHz": 1.29, "highest_NQR_line_MHz": 0.345}, "O3": {"Vzz_1e21_V_per_m2": 2.05, "asymmetry": 0.26, "isotope": "17O", "quadrupole_coupling_size_MHz": 1.27, "highest_NQR_line_MHz": 0.377}, "N1": {"Vzz_1e21_V_per_m2": -2.96, "asymmetry": 0.32, "Vzz_axis": "towards a neighbouring Ta", "isotope": "14N", "quadrupole_coupling_size_MHz": 1.46, "highest_NQR_line_MHz": 1.21}, "N2": {"Vzz_1e21_V_per_m2": -2.72, "asymmetry": 0.38, "Vzz_axis": "along a (towards a neighbouring Ta)", "isotope": "14N", "quadrupole_coupling_size_MHz": 1.35, "highest_NQR_line_MHz": 1.14}}}, "ground_state": {"method": "r²SCAN", "program": "dft", "energy_above_hull_meV_per_atom": 0, "magnetic_order": "none"}, "notes_on_the_results": {"notes": ["By Löwdin's projections, N1's p orbital along the axis of Vzz holds 1.45 electrons, and the two across it 1.39 each on average; N2's p orbital along the axis of Vzz holds 1.44 electrons, and the two across it 1.38 each on average. These counts move charge from anions to cations, so they compare only between sites with like neighbours, and to about 0.03 electron. In our tests an imbalance of under 0.2 electron followed the gradient poorly.", "Where the asymmetry is near 1, Vzz's sign and axis say little.", "The remaining notes are on the crystal's structure and ground state.", "The crystal's relaxation began in space group Pm with 20 atoms in the primitive cell, and ended within 0.03 Å of the higher symmetry of space group Ama2."]}, "run_times": {"this_property": ["r²SCAN single point with electric field gradients (20 atoms, 150 k-points): 19 s on 16 vCPUs (Intel Xeon).", "r²SCAN single point (20 atoms, 150 k-points): 25 s on 16 vCPUs (Intel Xeon).", "Together these used 12 vCPU-minutes."]}}